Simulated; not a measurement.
{"formula": "Cs3Au3Ga", "space_group": "C2/m", "property": "Mössbauer parameters", "of": {"nucleus": "197Au"}, "method": {"name": "r²SCAN", "program": "dft", "known_error": "Those of linear gold(I) were 11 to 38% too small, and those of square-planar gold(III) up to 1.9 mm/s off, most of all where the measured one is near zero."}, "notes": ["Spin–orbit coupling is left out, which can move the gradients at and beside Au. In our tests it moved some heavy elements' by next to nothing, and Bi's in Bi₂Se₃ by over half.", "Where the asymmetry is near 1, the signs and Vzz's axis say little.", "The line was fitted to shifts from −1.47 to +2.45 mm/s, so one outside that range may be further off."], "caution": "The crystal's structure or ground state is in some doubt; see the notes after the results.", "values": {"sites": {"Au1": {"isomer_shift_mm_per_s": null, "quadrupole_splitting_mm_per_s": 3.43, "Vzz_1e21_V_per_m2": 28.5, "asymmetry": 0.93, "Vzz_axis": "at 75° to its shortest bond (to Ga)"}, "Au2": {"isomer_shift_mm_per_s": null, "quadrupole_splitting_mm_per_s": -2.49, "Vzz_1e21_V_per_m2": -22.1, "asymmetry": 0.63, "Vzz_axis": "at 21° to its shortest bond (to Ga)"}, "Au3": {"isomer_shift_mm_per_s": null, "quadrupole_splitting_mm_per_s": 2.39, "Vzz_1e21_V_per_m2": 20.8, "asymmetry": 0.71, "Vzz_axis": "along b"}}}, "structure": {"cell": {"a": 13.465, "b": 4.899, "c": 17.162, "beta": 114.86}, "sites": [["Cs", "4i", 0.0339, 0, 0.275], ["Cs", "4i", 0.1795, 0, 0.5828], ["Cs", "4i", 0.3728, 0, 0.8861], ["Au", "4i", 0.162, 0, 0.9498], ["Au", "4i", 0.3349, 0, 0.2495], ["Au", "4i", 0.4862, 0, 0.5797], ["Ga", "4i", 0.3377, 0, 0.0973]], "relaxed_in": "r²SCAN", "starting_structure": "a calculated one from the Alexandria database"}, "ground_state": {"method": "r²SCAN", "program": "dft", "energy_above_hull_meV_per_atom": 40, "magnetic_order": "none"}, "notes_on_the_results": {"notes": ["The parameters are for atoms at rest. Velocities are for the γ ray of 77.3 keV. The splitting has the sign of eQVzz, for the ground level's tabulated quadrupole moment Q of +547 mb (Stone, IAEA, INDC(NDS)-0833, 2021). A site's number counts its element's sites in the structure's order.", "At Au1 the isomer shift comes out as +5.18 mm/s.", "At Au2 the isomer shift comes out as +6.64 mm/s.", "At Au3 the isomer shift comes out as +6.80 mm/s.", "By Löwdin's projections in the DFT code, Au1's d orbitals hold 9.64 electrons, and dxy + dx²−y² − (dxz + dyz)/2 − dz² is −0.09, with z along the axis of Vzz; Au2's d orbitals hold 9.75 electrons, and dxy + dx²−y² − (dxz + dyz)/2 − dz² is +0.06, with z along the axis of Vzz; Au3's d orbitals hold 9.78 electrons, and dxy + dx²−y² − (dxz + dyz)/2 − dz² is 0.00, with z along the axis of Vzz. These counts move charge from anions to cations, so they compare only between sites with like neighbours, and to about 0.03 electron. A positive imbalance makes Vzz more positive, but uneven p orbitals, which aren't counted, often outweigh it.", "The isomer shift is against a source in Pt, from the density at the nucleus by a straight line that is fitted to the measured shifts of 12 sites. It misses those by nearly a fifth of their range, so the shift isn't given as a value.", "The remaining notes are on the crystal's structure and ground state.", "The crystal's relaxation moved far from the starting structure."]}, "run_times": {"this_property": ["r²SCAN single point with electric field gradients (14 atoms, 432 k-points): 43 s on 16 vCPUs (Intel Xeon).", "r²SCAN single point with electric field gradients on a coarser k-mesh as a check (14 atoms, 200 k-points): 98 s on 4 vCPUs (Intel Xeon).", "r²SCAN single point (14 atoms, 200 k-points): 34 s on 16 vCPUs (Intel Xeon).", "Together these used 27 vCPU-minutes."]}}